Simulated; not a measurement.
{"property": "binding energies and charge levels of a defect pair", "host": "β-Ga₂O₃", "formula": "Ga2O3", "space_group": "C2/m", "defect": "Cl on a site of O next to S on a site of O", "symbol": "Cl_O–S_O", "method": "The defects' values and the gaps are calculated by DFT, and not measured. The main ones are the hybrid HSE06's, with PBE0's and r²SCAN's beside them where those were obtained. The program is the DFT code, a plane-wave PAW code, at 420 eV, with one mean-value k-point in each supercell. In every functional the cell is held at r²SCAN's lattice, and the host's sites and the distances between them are r²SCAN's. At each charge r²SCAN relaxed many starts in the small cell (sites, bonds made or broken, spins and random moves), and the best of those in the main cell. HSE06 then relaxed the best few at the charges that might be stable, with further starts where a carrier might settle on one atom. PBE0, whose gap is wider, relaxed HSE06's lowest states again. Charged cells have Kumagai and Oba's correction (Phys. Rev. B 89, 195205), by our own code, with the static permittivity. Band edges are the perfect crystal's in the same functional, a hybrid's from a coarse mesh plus r²SCAN's change to a fine one, and they aren't shifted to the measured gap. As a check of the size, r²SCAN's lowest structures were relaxed again in the large cell. There is no spin–orbit coupling, dispersion term or vibrational energy. Each run's spin is collinear and fixed. Open shells with no net spin were tried only on dangling bonds in a covalent crystal, or where some moments had turned over by themselves. Holes on separate anions were mostly tried only with parallel spins, so their net spin is undecided.", "known_error": "Against 60 measured levels of pairs, most of them in Si and none a deep one in an oxide, this method's HSE06 missed by 0.09 eV on average and by at most 0.42, so close levels or spins may be in the wrong order, and 14 of the 60 came out metastable or at or beyond a band's edge. Against 18 measured binding energies HSE06 missed by 0.21 eV on average and by at most 0.74, nearly always binding too strongly. Other functionals' values weren't checked against measurements. Levels in wide-gap oxides and nitrides are probably less sure, since they move with the share of exact exchange. The large cell moved about 95% of r²SCAN's levels and bindings by 0.09 eV or less, though it tends to move a layered host's further. Searching 61 defects again, with three times the random moves, found a lower state in HSE06 for 5 of them, by 0.2 to 0.5 eV, and at 7 of 183 stable charges.", "definitions": "The two parts are nearest neighbours of their kinds of site, and an interstitial lies beside its partner or on an atom beside it. A binding energy is the separate parts' energy less the pair's, so it's positive where they attract. At a fixed charge the parts share it in the cheapest way that their counted states allow, which may leave a hole (h⁺) or an electron (e⁻) to the crystal. At a given Fermi level each has its own stable charge, and electrons come and go at that level. A neutral defect is the lowest of its neutral state and its charged ones with their carriers given to the crystal, at the band's edge or self-trapped. Each charge has the lowest sites, shape and spin that were found for it, so a level may join states on unlike sites. Levels are thermodynamic. Stable charges, structures and unlabelled values are HSE06's. A level at or just beyond an edge is of a localised state, and may lie inside the real gap, above all where HSE06's is too narrow. Another functional's values are for the same charges, from its own valence band, and may lie outside its own gap. They're left out where no such state was obtained in it, or its lowest isn't counted. A state isn't counted if a carrier has over 30% of its weight spread on the far half of the atoms, so shallow, hydrogen-like levels are missing, and such a donor or acceptor shows as charged across the gap. Nor is one in which the host breaks down at an extreme charge, by joining its anions with more holes than the parts bring or by further atoms leaving their sites, though most that have a milder charge's shape do count, as do most pairs with v_O at +2. Such states weren't searched in full. A state's energy is its cell's less the perfect cell's, with its electrons exchanged at the valence band's top and no reservoir for its atoms. Its nearest atoms are in Å from its middle. An atom's moment is the spin in its share of the cell, which can be a neighbour's dangling bond's. A small v is a vacancy.", "notes_with_values_in_HSE06_unless_they_name_another_method": ["Some of these results are doubtful; see the notes after them."], "band_gap_eV": {"HSE06": 4.18, "PBE0": 4.9, "r2SCAN": 3.03}, "binding_energies": {"at_fixed_charge": [{"reaction": "Cl_O(+1) + S_O(+4) → Cl_O–S_O(+5)", "binding_eV": {"HSE06": -0.84, "PBE0": -0.84, "r2SCAN": -0.87, "r2SCAN_in_the_large_cell": -0.84}}, {"reaction": "Cl_O(+1) + S_O(+2) → Cl_O–S_O(+3)", "binding_eV": {"HSE06": -0.42, "PBE0": -0.42, "r2SCAN": -0.43, "r2SCAN_in_the_large_cell": -0.43}}, {"reaction": "Cl_O(+1) + S_O(0) → Cl_O–S_O(+1)", "binding_eV": {"HSE06": 0.01, "PBE0": 0.01, "r2SCAN": 0.01, "r2SCAN_in_the_large_cell": 0.04}}], "by_fermi_level_in_HSE06": [{"fermi_level": "the host's own trapped hole's", "reaction": "Cl_O(+1) + S_O(+4) → Cl_O–S_O(+5)", "doubt": "Undecided, since in HSE06 it would move by -1.0 eV with the rearranged states that aren't counted.", "binding_eV": {"HSE06": -0.84}}, {"fermi_level": "mid-gap", "reaction": "Cl_O(+1) + S_O(0) → Cl_O–S_O(+1)", "binding_eV": {"HSE06": 0.01}}, {"fermi_level": "the conduction band's bottom", "reaction": "Cl_O(+1) + S_O(0) → Cl_O–S_O(+1)", "binding_eV": {"HSE06": 0.01}}], "between_neutral_defects_in_HSE06": {"binding_eV": {"HSE06": 0.01}, "with_their_carriers_in_the_crystal": ["Cl_O–S_O(+1)", "Cl_O(+1)"]}, "further_apart_in_r2SCAN": {"charge": 1, "about": "Some pairings beyond nearest neighbours, on the nearest pair's kinds of site, each relaxed once at its spin, with no search. A negative energy means that it's bound more strongly.", "pairings": [{"sites_apart_Å": 3.92, "energy_above_the_nearest_pair_eV": {"r2SCAN": 0.04}}]}}, "stable_charges_in_HSE06": [5, 3, 1], "charge_transition_levels": [{"transition": "(+5/+3)", "above_valence_band_eV": {"HSE06": 0.97, "PBE0": 1.35, "r2SCAN": 0.03, "r2SCAN_in_the_large_cell": 0.06}, "below_conduction_band_in_HSE06_eV": 3.22}, {"transition": "(+3/+1)", "above_valence_band_eV": {"HSE06": 1.34, "PBE0": 1.72, "r2SCAN": 0.42, "r2SCAN_in_the_large_cell": 0.41}, "below_conduction_band_in_HSE06_eV": 2.85}], "levels_of_metastable_charges_between": [{"transition": "(+5/+4)", "above_valence_band_eV": {"HSE06": 1.58, "r2SCAN": 0.43}, "below_conduction_band_in_HSE06_eV": 2.6}, {"transition": "(+4/+3)", "above_valence_band_eV": {"HSE06": 0.36, "r2SCAN": -0.38}, "below_conduction_band_in_HSE06_eV": 3.83}, {"transition": "(+3/+2)", "above_valence_band_eV": {"HSE06": 1.89, "r2SCAN": 0.77}, "below_conduction_band_in_HSE06_eV": 2.3}, {"transition": "(+2/+1)", "above_valence_band_eV": {"HSE06": 0.79, "r2SCAN": 0.07}, "below_conduction_band_in_HSE06_eV": 3.4}], "parts_alone": {"Cl_O": {"stable_charges_in_HSE06": [1], "charge_transition_levels": []}, "S_O": {"stable_charges_in_HSE06": [4, 2, 0], "charge_transition_levels": [{"transition": "(+4/+2)", "above_valence_band_eV": {"HSE06": 1.18, "PBE0": 1.57, "r2SCAN": 0.25, "r2SCAN_in_the_large_cell": 0.26}, "below_conduction_band_in_HSE06_eV": 3.0}, {"transition": "(+2/0)", "above_valence_band_eV": {"HSE06": 1.55, "PBE0": 1.94, "r2SCAN": 0.64, "r2SCAN_in_the_large_cell": 0.64}, "below_conduction_band_in_HSE06_eV": 2.63}], "levels_of_metastable_charges_between": [{"transition": "(+4/+3)", "above_valence_band_eV": {"HSE06": 1.83, "r2SCAN": 0.7}, "below_conduction_band_in_HSE06_eV": 2.35}, {"transition": "(+3/+2)", "above_valence_band_eV": {"HSE06": 0.53, "r2SCAN": -0.2}, "below_conduction_band_in_HSE06_eV": 3.65}, {"transition": "(+2/+1)", "above_valence_band_eV": {"HSE06": 2.06, "PBE0": 2.45, "r2SCAN": 0.9, "r2SCAN_in_the_large_cell": 0.9}, "below_conduction_band_in_HSE06_eV": 2.13}, {"transition": "(+1/0)", "above_valence_band_eV": {"HSE06": 1.05, "PBE0": 1.43, "r2SCAN": 0.38, "r2SCAN_in_the_large_cell": 0.38}, "below_conduction_band_in_HSE06_eV": 3.14}]}}, "states": [{"method": "HSE06", "charge": 5, "stable_for_fermi_levels_eV": [0.0, 0.97], "net_spin_μB": 0, "structure": "One Cl lies 0.50 Å from a 3-fold site of O, with 3 Ga at 2.29 to 2.54 Å and 4 O at 2.83 to 2.87 Å. One S lies between the sites, with 2 O at 1.56 to 1.57 Å and 2 Ga at 2.39 to 2.44 Å. A 3-fold site of O is empty, 2.62 Å from the Cl and 1.53 Å from the S. Those two atoms are 3.15 Å apart. Of the host's other atoms, these have drawn apart: Ga–O from 1.94 to 2.62 Å, Ga–O from 1.94 to 2.70 Å, Ga–O from 1.94 to 2.61 Å and Ga–O from 1.94 to 2.66 Å.", "energy_eV": {"HSE06": -855.009}, "of_which_Kumagai_Oba_correction_eV": 4.143, "nearest_atoms": ["Cl -1.15 1.37 0.53", "S 0.32 -1.37 -0.03", "O -1.21 -1.48 0.22", "O 0.80 -2.85 -0.02", "Ga -2.17 1.53 -1.52", "Ga 1.35 -1.48 -2.18", "Ga 1.26 1.74 -1.94", "Ga 1.39 -0.10 1.77", "Ga -2.08 0.01 2.31", "Ga -1.96 3.22 2.07", "O 2.97 -1.49 -1.24"], "next_state_found": {"method": "HSE06", "higher_by_eV": {"HSE06": 0.09}, "net_spin_μB": 0, "structure": "One Cl lies 0.33 Å from a 3-fold site of O, with 3 Ga at 2.29 to 2.45 Å and 5 O at 2.76 to 2.95 Å. One S lies between the sites, with 2 O at 1.58 to 1.60 Å and 1 Ga at 2.36 Å. A 3-fold site of O is empty, 2.97 Å from the Cl and 1.23 Å from the S. Those two atoms are 3.16 Å apart. Of the host's other atoms, these have drawn apart: Ga–O from 1.94 to 2.53 Å, O–Ga from 1.94 to 2.82 Å and Ga–O from 1.94 to 2.64 Å."}}, {"method": "HSE06", "charge": 4, "stable_for_fermi_levels_eV": null, "net_spin_μB": 1, "structure": "One Cl lies 0.34 Å from a 3-fold site of O, with 3 Ga at 2.28 to 2.44 Å and 5 O at 2.80 to 2.94 Å. One S lies 0.81 Å from a 3-fold site of O, with 1 O at 1.57 Å and 2 Ga at 2.35 to 2.52 Å. Those two atoms are 3.31 Å apart. Of the host's other atoms, these have drawn apart: Ga–O from 1.94 to 2.90 Å. Its largest moments, in μB, are 0.59 on S and 0.19 on O.", "energy_eV": {"HSE06": -853.43}, "of_which_Kumagai_Oba_correction_eV": 2.763}, {"method": "HSE06", "charge": 3, "stable_for_fermi_levels_eV": [0.97, 1.34], "net_spin_μB": 0, "structure": "One Cl lies 0.34 Å from a 3-fold site of O, with 3 Ga at 2.27 to 2.42 Å and 5 O at 2.83 to 2.93 Å. One S lies 0.72 Å from a 3-fold site of O, with 1 O at 1.67 Å and 2 Ga at 2.24 to 2.37 Å. Those two atoms are 3.28 Å apart. Of the host's other atoms, these have drawn apart: Ga–O from 1.94 to 2.86 Å.", "energy_eV": {"HSE06": -853.072}, "of_which_Kumagai_Oba_correction_eV": 1.658, "nearest_atoms": ["Cl -0.16 1.63 0.06", "S 0.16 -1.63 -0.06", "O 1.51 -2.45 -0.58", "Ga -1.03 -1.43 -1.96", "Ga -1.07 1.67 -2.02", "Ga -0.82 -3.09 1.53", "Ga -0.84 3.38 1.58", "Ga -0.88 0.17 1.85"], "next_state_found": {"method": "HSE06", "higher_by_eV": {"HSE06": 0.11}, "net_spin_μB": 0, "structure": "One S lies 0.73 Å from a 3-fold site of O, with 1 O at 1.67 Å and 2 Ga at 2.25 to 2.37 Å. One Cl lies 0.33 Å from a 3-fold site of O, with 3 Ga at 2.27 to 2.41 Å and 5 O at 2.83 to 2.94 Å. Those two atoms are 3.27 Å apart. Of the host's other atoms, these have drawn apart: O–Ga from 1.94 to 2.82 Å."}}, {"method": "HSE06", "charge": 2, "stable_for_fermi_levels_eV": null, "net_spin_μB": 1, "structure": "One Cl lies 0.35 Å from a 3-fold site of O, with 3 Ga at 2.27 to 2.43 Å and 5 O at 2.86 to 2.92 Å. One S lies 0.52 Å from a 3-fold site of O, with 3 Ga at 2.22 to 2.55 Å and 3 O at 2.49 to 2.87 Å. Those two atoms are 3.16 Å apart. Its largest moments, in μB, are 0.53 on S and 0.30 on O.", "energy_eV": {"HSE06": -851.184}, "of_which_Kumagai_Oba_correction_eV": 0.856}, {"method": "HSE06", "charge": 1, "stable_for_fermi_levels_eV": [1.34, 4.18], "net_spin_μB": 0, "structure": "One S lies 0.39 Å from a 3-fold site of O, with 3 Ga at 2.19 to 2.29 Å and 2 O at 2.81 Å. One Cl lies 0.37 Å from a 3-fold site of O, with 3 Ga at 2.26 to 2.48 Å and 3 O at 2.83 to 2.91 Å. Those two atoms are 3.11 Å apart.", "energy_eV": {"HSE06": -850.398}, "of_which_Kumagai_Oba_correction_eV": 0.292, "nearest_atoms": ["S 0.05 1.55 0.06", "Cl -0.05 -1.55 -0.06", "Ga -0.89 1.57 -1.91", "Ga -0.98 -1.51 -2.12", "Ga -0.72 3.24 1.38", "Ga -0.81 0.10 1.62", "Ga -0.75 -3.19 1.48"], "next_state_found": {"method": "HSE06", "higher_by_eV": {"HSE06": 0.42}, "net_spin_μB": 0, "structure": "One S lies 0.39 Å from a 3-fold site of O, with 3 Ga at 2.19 to 2.27 Å and 2 O at 2.81 to 2.82 Å. One Cl lies 0.34 Å from a 4-fold site of O, with 4 Ga at 2.35 to 2.46 Å and 8 O at 2.82 to 2.99 Å. Those two atoms are 3.12 Å apart. Of the host's other atoms, these have drawn together: Ga–Ga from 3.62 to 2.81 Å and Ga–O from 3.30 to 2.10 Å."}}], "search": {"charges_tried": [-1, 0, 1, 2, 3, 4, 5, 6, 7], "r2SCAN_relaxations_in_the_small_cell": 566, "r2SCAN_relaxations_in_the_main_cell": 49, "HSE06_relaxations": 20}, "host_crystal": {"lattice": "relaxed in r²SCAN", "primitive_cell_Å": ["0.0000 3.0389 0.0000", "-1.3883 0.0000 5.6397", "6.1273 -1.5195 0.0024"], "atoms_Å": ["Ga 0.7000 0.0000 1.6630", "Ga 4.0390 1.5195 3.9792", "Ga 3.9246 0.0000 1.0480", "Ga 0.8144 1.5195 4.5941", "O 1.1667 0.0000 3.4363", "O 3.5723 1.5195 2.2059", "O 2.0360 0.0000 0.3591", "O 2.7030 1.5195 5.2830", "O 5.0319 0.0000 4.2674", "O -0.2929 1.5195 1.3748"], "static_permittivity_in_r2SCAN_xx_yy_zz": [10.2, 10.4, 12.2], "supercells": {"small": {"atoms": 80, "nearest_image_Å": 9.5}, "main": {"atoms": 170, "nearest_image_Å": 12.6, "matrix": [[-2, -2, -1], [-4, 1, 0], [1, -1, -2]], "k_point": [0.23, -0.188, -0.083]}, "large": {"atoms": 340, "nearest_image_Å": 16.3}}}, "notes_on_the_results": {"notes_with_values_in_HSE06_unless_they_name_another_method": ["Cl_O–S_O(+5) has a charge correction of 4.1 eV, so its energy is less sure.", "Cl_O–S_O(+5) fits a point charge poorly, so its correction may be off by 0.2 eV, by a rough estimate.", "Cl_O–S_O(+7) has a state in which atoms of the host have joined or left their sites, which isn't counted, whether the host or a guest holds the further holes. It would lie under the less positive charges for a Fermi level below 0.91 eV.", "S_O(+4) has a charge correction of 2.5 eV, so its energy is less sure.", "S_O(+4) has a state in which atoms of the host have joined or left their sites, which isn't counted, whether the host or a guest holds the further holes. It would lie under the less positive charges for a Fermi level below 1.31 eV. The state that is given lies 0.26 eV above it.", "S_O(+5) has a state in which atoms of the host have joined or left their sites, which isn't counted, whether the host or a guest holds the further holes. It would lie under the less positive charges for a Fermi level below 1.03 eV.", "S_O(+6) has a state in which atoms of the host have joined or left their sites, which isn't counted, whether the host or a guest holds the further holes. It would lie under the less positive charges for a Fermi level below 1.29 eV.", "In HSE06 the host traps a hole by itself, 0.24 eV from the band's edge, so a further one that a defect holds no more than 0.05 eV deeper isn't counted."]}, "run_times": ["search of many r²SCAN relaxations, four at a time, in the small cell, 12 runs (80 atoms): 763 to 2,400 s each on 16 vCPUs (AMD EPYC).", "r²SCAN relaxation, in the main cell, 51 runs: 52 to 503 s each on 8 vCPUs (AMD EPYC, Intel Xeon).", "HSE06 band edges, in the primitive cell (10 atoms): 16 s on 32 vCPUs (AMD EPYC).", "r²SCAN band edges, in the primitive cell, 2 runs (10 atoms): 4 to 44 s each on 32 vCPUs (AMD EPYC).", "HSE06 relaxation, in the main cell, 21 runs: 7 to 23 s each on one H100.", "r²SCAN relaxation, in the large cell: 58 s on 32 vCPUs (AMD EPYC).", "r²SCAN relaxation, in the large cell, 3 runs: 6 to 8 s each on one H100.", "PBE0 relaxation, in the main cell, 4 runs: 6 to 7 s each on one H100.", "PBE0 band edges, in the primitive cell (10 atoms): 13 s on 32 vCPUs (AMD EPYC)."]}